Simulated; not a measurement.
{"formula": "K5TlF6", "space_group": "C2/m", "property": "spin–orbit splittings at the band edges", "method": {"name": "r²SCAN with spin–orbit coupling", "program": "dft", "known_error": "In our tests on 11 semiconductors with no atom heavier than tellurium, r²SCAN's split-off energies were typically 5% under the measured ones (in Carrier and Wei, arXiv:cond-mat/0403409), while its gaps are usually too narrow, and its spin splittings have had only one test against measurement (Sakano et al., arXiv:1205.3005)."}, "notes": ["The bands, and so the gap, were made self-consistent with spin–orbit coupling, with no atom moved.", "The crystal has an inversion, which with time reversal keeps every level twofold, so no band's spins are split.", "Coordinates of k are in the reciprocal axes of the conventional cell.", "The remaining notes are on the crystal's structure and ground state.", "Without spin–orbit coupling, the gap in r²SCAN of a halide of Tl or Pb is typically about 10% too narrow.", "With spin–orbit coupling a gap in r²SCAN is usually too narrow, so it needn't be nearer the real one than the gap without."], "structure": {"cell": {"a": 6.57, "b": 11.376, "c": 6.569, "beta": 109.5}, "sites": [["K", "2a", 0, 0, 0], ["K", "4g", 0, 0.3349, 0], ["K", "4h", 0, 0.1669, 0.5], ["Tl", "2d", 0, 0.5, 0.5], ["F", "4i", 0.2431, 0, 0.7545], ["F", "8j", 0.2442, 0.1708, 0.2453]], "relaxed_in": "r²SCAN", "starting_structure": "a calculated one from the Alexandria database"}, "values": {"r²SCAN_gap_without_the_coupling_eV": 5.25, "r²SCAN_gap_with_the_coupling_eV": 4.86, "valence_top_at": "near k = (0.4, 0.96, −0.17)", "conduction_bottom_at": "zone-boundary point k = (0, 0, 0.5)", "valence_spin_splitting_meV": 0, "valence_spin_splitting_coefficient_α_eV_Å": 0, "conduction_spin_splitting_meV": 0, "conduction_spin_splitting_coefficient_α_eV_Å": 0}, "ground_state": {"method": "r²SCAN", "program": "dft", "energy_above_hull_meV_per_atom": 9, "magnetic_order": "none"}, "notes_on_the_results": {"notes": ["Without the coupling, the conduction edge at the zone-boundary point k = (0, 0, 0.5) has three levels within 902 meV. With it, the second pair of levels there lies 985 meV higher than the first, and the third 1.50 eV higher. The closest fit to one threefold level has a split-off energy of 1.00 eV. That doesn't count as a value, since levels so far apart may be unrelated, and fit by chance.", "Without the coupling, the valence edge isn't a threefold level that lies clear of the other bands, so it gets no split-off energy."]}, "run_times": {"this_property": ["r²SCAN+SOC single point with band energies (12 atoms, 36 k-points, with a search for the band edges over many further k-points): 24 s on 16 vCPUs (AMD EPYC)."]}}